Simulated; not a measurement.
{"formula": "MgSb4Te7", "space_group": "P-3m1", "property": "infrared spectrum", "method": {"name": "r²SCAN+rVV10, from the harmonic vibrations at Γ and the Born charges, with the response to a field in r²SCAN", "program": "dft", "known_error": "In our tests of r²SCAN on 200 measured infrared and Raman lines of 41 crystals, half of the frequencies were within 1.6% and nine in ten within 7%, soft ones worst, but no intensity was compared with a measurement."}, "notes": ["By symmetry, the optical modes are 5A1g + 5Eg, seen in Raman spectra alone; and 6A2u + 6Eu, seen in infrared spectra alone.", "Only a few kinds of bond are examined in naming a mode's motion, so it may also stretch others.", "The lines are at their harmonic, transverse frequencies. Stability away from Γ wasn't calculated. Intensities are areas, averaged over directions and for a mole of the formula as it's written. A relative one has the largest as 100, and is null where symmetry forbids the line. Brackets give the direction of the field that is absorbed. Only the main shares of the kinetic energy are given.", "The remaining notes are on the crystal's structure and ground state.", "Without spin–orbit coupling, a narrow gap in r²SCAN+rVV10 of a compound of Sb, Te, Hg or Tl can be too wide as well as too narrow.", "With spin–orbit coupling a gap in r²SCAN+rVV10 is usually too narrow, so it needn't be nearer the real one than the gap without."], "caution": "Some of these results are doubtful; see the notes after them.", "structure": {"cell": {"a": 4.283, "c": 24.042}, "sites": [["Mg", "1a", 0, 0, 0], ["Sb", "2d", "1/3", "2/3", 0.1529], ["Sb", "2d", "1/3", "2/3", 0.4178], ["Te", "1b", 0, 0, 0.5], ["Te", "2c", 0, 0, 0.2222], ["Te", "2d", "1/3", "2/3", 0.6527], ["Te", "2d", "1/3", "2/3", 0.9318]], "relaxed_in": "r²SCAN+rVV10", "starting_structure": "a calculated one, made by putting other elements into a structure from the Materials Project or the Crystallography Open Database and relaxing it with the learned potential PET-OMat"}, "values": {"infrared_active_lines": 12, "strongest_line_cm-1": 60, "its_intensity_km_per_mol": 3443, "total_intensity_km_per_mol": 9893, "highest_polar_longitudinal_frequency_cm-1": 241, "lines": [{"frequency_cm-1": 16, "symmetry": "Eu (⊥ c)", "relative_intensity": 0, "raman_active": false, "kinetic_energy": "Te 53%, Sb 46%"}, {"frequency_cm-1": 24, "symmetry": "A2u (∥ c)", "relative_intensity": 0, "raman_active": false, "kinetic_energy": "Te 63%, Sb 35%"}, {"frequency_cm-1": 32, "symmetry": "Eg", "relative_intensity": null, "raman_active": true, "kinetic_energy": "Te 53%, Sb 47%"}, {"frequency_cm-1": 47, "symmetry": "Eg", "relative_intensity": null, "raman_active": true, "kinetic_energy": "Sb 58%, Te 42%"}, {"frequency_cm-1": 48, "symmetry": "A1g", "relative_intensity": null, "raman_active": true, "kinetic_energy": "Te 63%, Sb 37%"}, {"frequency_cm-1": 60, "symmetry": "Eu (⊥ c)", "relative_intensity": 100, "raman_active": false, "kinetic_energy": "Te 52%, Sb 46%", "motion": "stretches Sb–Te"}, {"frequency_cm-1": 67, "symmetry": "A1g", "relative_intensity": null, "raman_active": true, "kinetic_energy": "Te 63%, Sb 37%"}, {"frequency_cm-1": 68, "symmetry": "Eg", "relative_intensity": null, "raman_active": true, "kinetic_energy": "Te 69%, Sb 31%", "motion": "stretches Sb–Te"}, {"frequency_cm-1": 76, "symmetry": "Eu (⊥ c)", "relative_intensity": 89, "raman_active": false, "kinetic_energy": "Te 53%, Sb 46%", "motion": "stretches Sb–Te"}, {"frequency_cm-1": 92, "symmetry": "A2u (∥ c)", "relative_intensity": 4, "raman_active": false, "kinetic_energy": "Te 91%"}, {"frequency_cm-1": 102, "symmetry": "Eu (⊥ c)", "relative_intensity": 18, "raman_active": false, "kinetic_energy": "Te 80%", "motion": "stretches Sb–Te"}, {"frequency_cm-1": 104, "symmetry": "Eu (⊥ c)", "relative_intensity": 7, "raman_active": false, "kinetic_energy": "Te 88%"}, {"frequency_cm-1": 111, "symmetry": "Eg", "relative_intensity": null, "raman_active": true, "kinetic_energy": "Te 71%, Sb 29%", "motion": "stretches Sb–Te"}, {"frequency_cm-1": 114, "symmetry": "Eg", "relative_intensity": null, "raman_active": true, "kinetic_energy": "Te 64%, Sb 36%", "motion": "stretches Sb–Te"}, {"frequency_cm-1": 116, "symmetry": "A2u (∥ c)", "relative_intensity": 2, "raman_active": false, "kinetic_energy": "Te 99%", "motion": "stretches Sb–Te"}, {"frequency_cm-1": 118, "symmetry": "A1g", "relative_intensity": null, "raman_active": true, "kinetic_energy": "Te 100%"}, {"frequency_cm-1": 158, "symmetry": "A2u (∥ c)", "relative_intensity": 16, "raman_active": false, "kinetic_energy": "Sb 55%, Te 40%", "motion": "stretches Sb–Te"}, {"frequency_cm-1": 170, "symmetry": "A2u (∥ c)", "relative_intensity": 0, "raman_active": false, "kinetic_energy": "Sb 60%, Te 38%", "motion": "stretches Sb–Te"}, {"frequency_cm-1": 173, "symmetry": "A1g", "relative_intensity": null, "raman_active": true, "kinetic_energy": "Sb 63%, Te 37%", "motion": "stretches Sb–Te"}, {"frequency_cm-1": 175, "symmetry": "A1g", "relative_intensity": null, "raman_active": true, "kinetic_energy": "Sb 63%, Te 37%", "motion": "stretches Sb–Te"}, {"frequency_cm-1": 180, "symmetry": "Eu (⊥ c)", "relative_intensity": 27, "raman_active": false, "kinetic_energy": "Mg 87%", "motion": "stretches Mg–Te"}, {"frequency_cm-1": 227, "symmetry": "A2u (∥ c)", "relative_intensity": 23, "raman_active": false, "kinetic_energy": "Mg 89%", "motion": "stretches Mg–Te"}]}, "ground_state": {"method": "r²SCAN+rVV10", "program": "dft", "energy_above_hull_meV_per_atom": 10, "magnetic_order": "none"}, "notes_on_the_results": {"notes": ["The second strongest line, at 76 cm⁻¹, is 89% as strong as the strongest, so a small error could make them change places.", "The Born charges, as means over directions and each element's atoms, are 4.33 for Mg, 6.17 for Sb and −4.15 for Te. A line's dipole needn't follow from the mean Born charges, since their principal values run from 2.53 to 8.81 for Sb and from −6.35 to −0.77 for Te.", "The lowest vibration at Γ, at 16 cm⁻¹, is too near zero to tell whether the crystal would distort.", "Spin–orbit coupling closes the gap in r²SCAN+rVV10, so these values, which leave it out, may be far off."]}, "run_times": {"this_property": ["r²SCAN+rVV10 finite-difference Γ-point phonons with their ground state, 2 runs (12 atoms): 8 s (144 k-points) and 17 s (450 k-points) on one H100 GPU.", "r²SCAN DFPT permittivity and Born charges with their ground state (12 atoms, 144 k-points, further k-points of its own for the field's response): 5.0 min on 4 vCPUs (Intel Xeon 6975P-C).", "Together these used 20 vCPU-minutes and 25 s of an H100."]}}